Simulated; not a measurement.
{"formula": "K3Na2GaBr6", "space_group": "C2/m", "property": "relaxed structure and formation energy", "method": {"name": "r²SCAN+rVV10", "program": "dft"}, "notes": ["A learned potential took the relaxation's first steps, and DFT finished it. No distortion of lower symmetry was looked for, except any that an order of spins or orbitals brings, so the crystal may be unstable against one.", "The hull is built from a list of measured and predicted phases of these elements, in the same method. Most of those were relaxed by a learned potential and then loosely by DFT, which in a few left the potential's cell as it was.", "A label such as K1 counts that element's sites, in the structure's order.", "The formation energy is relative to bcc K, bcc Na, α-Ga and solid Br₂.", "Our list of phases has no other structure of this formula, so none was compared.", "The gap of a halide in r²SCAN+rVV10 is typically 25 to 35% too narrow, by our tests."], "structure": {"cell": {"a": 19.322, "b": 4.427, "c": 8.917, "beta": 103.09}, "sites": [["K", "2a", 0, 0, 0], ["K", "4i", 0.3365, 0, 0.6645], ["Na", "4i", 0.3307, 0, 0.1616], ["Ga", "2c", 0, 0, 0.5], ["Br", "4i", 0.1659, 0, 0.6044], ["Br", "4i", 0.172, 0, 0.0715], ["Br", "4i", 0.4909, 0, 0.2521]], "relaxed_in": "r²SCAN+rVV10", "before_relaxation": {"source": "a calculated one from the Alexandria database", "space_group": "C2/m", "cell": {"a": 19.773, "b": 4.531, "c": 9.106, "beta": 103.29}, "sites": [["K", "2a", 0, 0, 0], ["K", "4i", 0.3355, 0, 0.6662], ["Na", "4i", 0.3312, 0, 0.1635], ["Ga", "2c", 0, 0, 0.5], ["Br", "4i", 0.1651, 0, 0.6016], ["Br", "4i", 0.1721, 0, 0.0703], ["Br", "4i", 0.492, 0, 0.2538]]}}, "values": {"formation_energy_eV_per_atom": -1.651, "energy_above_hull_meV_per_atom": 57, "cohesive_energy_eV_per_atom": 3.06, "band_gap_eV": 3.71, "gap_is_direct": false, "least_direct_gap_eV": 3.73, "density_g_per_cm3": 3.18, "volume_Å3_per_atom": 30.96, "magnetic_order": "none", "dimensions_of_bonding": 3, "is_polar": false, "nearest_neighbours_Å": {"Na–Br": 2.99, "Ga–Br": 3.1, "K–Br": 3.19}, "neighbours": {"K1": "6 Br (4 at 3.19 and 2 at 3.24 Å) [KBr₆ octahedron, angles 85 to 95°]", "K2": "6 Br (1 at 3.22, 1 at 3.25 and 4 at 3.26 Å) [KBr₆ octahedron, angles 84 to 94°]", "Na": "6 Br (1 at 2.99, 1 at 3.02 and 4 at 3.03 Å) [NaBr₆ octahedron, angles 86 to 94°]", "Ga": "6 Br (4 at 3.10 and 2 at 3.13 Å) [GaBr₆ octahedron, angles 84 to 96°]", "Br1": "2 Na at 3.03 Å, 1 Ga at 3.13 Å and 3 K (1 at 3.22 and 2 at 3.26 Å)", "Br2": "3 Na (1 at 2.99 and 2 at 3.03 Å) and 3 K (1 at 3.24 and 2 at 3.26 Å)", "Br3": "1 Na at 3.02 Å, 2 Ga at 3.10 Å and 3 K (2 at 3.19 and 1 at 3.25 Å)"}, "lowest_mixture_of_other_formulas": [{"formula": "KBr", "space_group": "Fm-3m", "share_of_atoms": 0.417, "formation_energy_eV_per_atom": -1.979, "structure_is_from": "the Materials Project"}, {"formula": "NaBr", "space_group": "Fm-3m", "share_of_atoms": 0.333, "formation_energy_eV_per_atom": -1.8, "structure_is_from": "the Materials Project"}, {"formula": "KGaBr3", "space_group": "P2_1/c", "share_of_atoms": 0.208, "formation_energy_eV_per_atom": -1.361, "structure_is_from": "OQMD"}, {"formula": "Ga", "share_of_atoms": 0.042}], "energy_above_that_mixture_meV_per_atom": 57}, "notes_on_the_results": {"notes": ["Through its 6 Br, Na shares edges with 4 Na and 2 Ga. Through its 6 Br, Ga shares edges with 4 Na and 2 Ga. That count leaves out K.", "No moments survive from a start with parallel spins.", "The band gap is indirect, from the zone-boundary point k = (0, 0, 0.5) to the zone-boundary point k = (1, 0, −0.5). The least direct gap lies at the zone-boundary point k = (1, 0, −0.5). Here k is in the reciprocal axes of the conventional cell."], "on_the_method": {"known_error": "On compounds with a large volume per atom in our tests, it missed measured formation enthalpies by 0.06 eV per atom and volumes by 1.7% on average. Its competing phases and elements may have used any of our builds. Put on one zero, their energies agreed within 0.13 meV per atom in nine of ten, but about one magnetic run in fifty ended in another state."}}, "run_times": {"relaxation_and_ground_state": ["The learned potential PET-MAD, first guess at the structure, which DFT may not use (12 atoms): 14 s on 4 vCPUs (Intel Xeon).", "r²SCAN+rVV10 single point (12 atoms, 24 k-points, spin-polarised): 22 s on 4 vCPUs (Intel Xeon).", "r²SCAN+rVV10 relaxation, 2 runs (12 atoms): 5 s (120 k-points, 2 steps) and 10 s (24 k-points, 6 steps) on 16 vCPUs.", "r²SCAN+rVV10 single point with band energies (12 atoms, 24 k-points, bands at 65 k-points): 9 s on 16 vCPUs (Intel Xeon).", "r²SCAN+rVV10 single point with band energies (12 atoms, 24 k-points, bands at 19 k-points): 14 s on 4 vCPUs (Intel Xeon).", "Together these used 9.7 vCPU-minutes."]}}